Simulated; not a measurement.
{"formula": "Rb2NaLiTe2", "space_group": "Ibam", "property": "relaxed structure and formation energy", "method": {"name": "r²SCAN+rVV10", "program": "dft"}, "notes": ["A learned potential took the relaxation's first steps, and DFT finished it. No distortion of lower symmetry was looked for, except any that an order of spins or orbitals brings, so the crystal may be unstable against one.", "The values with spin–orbit coupling rest on a further run, with no atom moved. All the others leave it out.", "The hull is built from a list of measured and predicted phases of these elements, in the same method. Most of those were relaxed by a learned potential and then loosely by DFT, which in a few left the potential's cell as it was.", "The formation energy is relative to bcc Rb, bcc Na, bcc Li and trigonal Te.", "Our list of phases has no other structure of this formula, so none was compared.", "The gap in r²SCAN+rVV10 is typically 20 to 30% too narrow, by our tests.", "With spin–orbit coupling a gap in r²SCAN+rVV10 is usually too narrow, so it needn't be nearer the real one than the gap without."], "values": {"formation_energy_eV_per_atom": -1.221, "energy_above_hull_meV_per_atom": 8, "cohesive_energy_eV_per_atom": 2.79, "band_gap_eV": 2.69, "gap_is_direct": false, "least_direct_gap_eV": 2.73, "density_g_per_cm3": 3.69, "volume_Å3_per_atom": 34.23, "magnetic_order": "none", "formation_energy_with_spin_orbit_eV_per_atom": -1.216, "band_gap_with_spin_orbit_eV": 2.45, "least_direct_gap_with_spin_orbit_eV": 2.49, "dimensions_of_bonding": 3, "is_polar": false, "nearest_neighbours_Å": {"Li–Te": 2.92, "Na–Te": 3.08, "Rb–Te": 3.65}, "neighbours": {"Rb": "5 Te at 3.65 to 3.86 Å, 2 Na at 3.71 Å and 2 Li at 3.73 Å [1 more Te at 4.34 Å]", "Na": "4 Te at 3.08 Å [NaTe₄ tetrahedron, angles 103 to 117°]", "Li": "4 Te at 2.92 Å [LiTe₄ tetrahedron, angles 105 to 113°]", "Te": "2 Li at 2.92 Å, 2 Na at 3.08 Å and 5 Rb at 3.65 to 3.86 Å"}, "shortest_distances_of_other_pairs_Å": {"Na–Na": 3.57, "Li–Li": 3.57, "Na–Li": 3.58}, "lowest_mixture_of_other_formulas": [{"formula": "RbLiTe", "space_group": "P4/nmm", "share_of_atoms": 0.5, "formation_energy_eV_per_atom": -1.252, "structure_is_by_analogy": true}, {"formula": "RbNaTe", "space_group": "Pnma", "share_of_atoms": 0.5, "formation_energy_eV_per_atom": -1.207, "structure_is_by_analogy": true}], "energy_above_that_mixture_meV_per_atom": 8}, "structure": {"cell": {"a": 7.17, "b": 16.059, "c": 7.134}, "sites": [["Rb", "8j", 0.2463, 0.1697, 0], ["Na", "4a", 0, 0, 0.25], ["Li", "4b", 0.5, 0, 0.25], ["Te", "8j", 0.2314, 0.3997, 0]], "relaxed_in": "r²SCAN+rVV10", "before_relaxation": {"source": "a calculated one from the Alexandria database", "space_group": "Ibam", "cell": {"a": 7.25, "b": 16.388, "c": 7.206}, "sites": [["Rb", "8j", 0.2476, 0.1697, 0], ["Na", "4a", 0, 0, 0.25], ["Li", "4b", 0.5, 0, 0.25], ["Te", "8j", 0.2302, 0.4001, 0]]}}, "notes_on_the_results": {"notes": ["Through its 4 Te, Na shares edges with 2 Na and 2 Li, and corners with 4 Li. Through its 4 Te, Li shares edges with 2 Na and 2 Li, and corners with 4 Na. That count leaves out Rb.", "No moments survive from a start with parallel spins.", "The band gap is indirect, from the zone-boundary point k = (0, 1, 0) to Γ. The least direct gap lies at Γ. Here k is in the reciprocal axes of the conventional cell."], "on_the_method": {"known_error": "On compounds with a large volume per atom in our tests, it missed measured formation enthalpies by 0.06 eV per atom and volumes by 1.7% on average. Its competing phases and elements may have used any of our builds. Put on one zero, their energies agreed within 0.13 meV per atom in nine of ten, but about one magnetic run in fifty ended in another state."}}, "run_times": {"relaxation_and_ground_state": ["The learned potential PET-MAD, first guess at the structure, which DFT may not use (12 atoms): 16 s on 4 vCPUs (Intel Xeon).", "r²SCAN+rVV10 single point, 3 runs (12 atoms): from 10 s (16 k-points) to 25 s (32 k-points, spin-polarised) on 4 vCPUs (Intel Xeon), summing to 59 s.", "r²SCAN+rVV10 relaxation (12 atoms, 32 k-points, 5 steps): 9 s on 16 vCPUs (Intel Xeon).", "r²SCAN+rVV10 single point with band energies (12 atoms, 32 k-points, bands at 30 k-points): 8 s on 16 vCPUs (Intel Xeon).", "r²SCAN+rVV10 single point with band energies (12 atoms, 32 k-points, bands at 8 k-points): 16 s on 4 vCPUs (Intel Xeon).", "r²SCAN+rVV10+SOC single point with band energies, 2 runs (12 atoms, 16 k-points): 10 s (bands at 9 k-points) and 24 s (with a search for the band edges over many further k-points) on 16 vCPUs (Intel Xeon).", "Together these used 20 vCPU-minutes."]}}